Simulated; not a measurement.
{"formula": "RbUI2Br8", "space_group": "P-1", "property": "relaxed structure and formation energy", "method": {"name": "r²SCAN+rVV10", "program": "dft", "known_error": "On compounds of Pa to Cm in our tests, with or without rVV10, it missed over 50 measured formation enthalpies by 0.07 to 0.08 eV per atom and 147 volumes by 2.2% on average. Its competing phases and elements may have used any of our builds. Put on one zero, their energies agreed within 0.13 meV per atom in nine of ten, but about one magnetic run in fifty ended in another state."}, "notes": ["A learned potential took the relaxation's first steps, and DFT finished it. No distortion of lower symmetry was looked for, except any that an order of spins or orbitals brings, so the crystal may be unstable against one.", "The values with spin–orbit coupling rest on a further run, with no atom moved and the spins started along c. All the others leave it out. With Pa to Cm we haven't tested the coupling's effect on the formation energy against measurement, and it can differ much between functionals and between programs.", "The hull is built from a list of measured and predicted phases of these elements, in the same method. Most of those were relaxed by a learned potential and then loosely by DFT, which in a few left the potential's cell as it was.", "In our tests the cohesive energies of Th to Cm missed by up to 1 eV per atom.", "A label such as Br1 counts that element's sites, in the structure's order.", "Our list of phases has no other structure of this formula, so none was compared.", "A partly filled 5f shell has several states in r²SCAN, and a calculation can end in one that is up to 0.1 eV per atom above the lowest, with another gap and another ranking of the magnetic orders.", "The moments on uranium are the spins alone, without the orbital moment, which opposes the spin and is usually as large or larger. The real moments on uranium, and their order, may be quite different, or they may vanish.", "Uranium has no stable isotope, so this crystal is radioactive.", "With spin–orbit coupling a gap in r²SCAN+rVV10 is usually too narrow, so it needn't be nearer the real one than the gap without.", "r²SCAN+rVV10 can choose the wrong magnetic order, or give one to a crystal that really has none."], "caution": "Some of these results are doubtful; see the notes after them.", "structure": {"cell": {"a": 7.484, "b": 7.633, "c": 8.902, "alpha": 100.28, "beta": 88.7, "gamma": 117.26}, "sites": [["Rb", "1a", 0, 0, 0], ["U", "1b", 0, 0, 0.5], ["I", "2i", 0.6686, 0.4708, 0.8064], ["Br", "2i", 0.2066, 0.8717, 0.6513], ["Br", "2i", -0.0964, 0.6856, 0.2741], ["Br", "2i", 0.339, 0.2166, 0.3584], ["Br", "2i", 0.3636, 0.7802, 1.0282]], "relaxed_in": "r²SCAN+rVV10", "before_relaxation": {"source": "a calculated one from the Alexandria database", "space_group": "P-1", "cell": {"a": 7.207, "b": 9.2, "c": 9.901, "alpha": 108.47, "beta": 90.5, "gamma": 106.85}, "sites": [["Rb", "1a", 0, 0, 0], ["U", "1b", 0, 0, 0.5], ["I", "2i", 0.4338, 0.525, 0.7714], ["Br", "2i", 0.0777, 0.8086, 0.6343], ["Br", "2i", 0.102, 0.8245, 0.2567], ["Br", "2i", 0.381, 0.1956, 0.5693], ["Br", "2i", 0.486, 0.8095, 0.9562]]}}, "values": {"formation_energy_eV_per_atom": -1.068, "energy_above_hull_meV_per_atom": 36, "cohesive_energy_eV_per_atom": 2.87, "band_gap_eV": 1.27, "gap_is_direct": false, "least_direct_gap_eV": 1.3, "density_g_per_cm3": 4.55, "volume_Å3_per_atom": 36.98, "magnetic_order": "antiferromagnetic", "kind_of_order_is_decided_in_this_method": true, "net_moment_μB_per_formula_unit": 0.0, "formation_energy_with_spin_orbit_eV_per_atom": -1.079, "band_gap_with_spin_orbit_eV": 1.06, "dimensions_of_bonding": 3, "is_polar": false, "nearest_neighbours_Å": {"I–Br": 2.54, "U–Br": 2.66, "Rb–Br": 3.56}, "neighbours": {"Rb": "10 Br at 3.56 to 4.28 Å and 2 I at 3.74 Å", "U": "6 Br (2 at 2.66, 2 at 2.67 and 2 at 2.74 Å) [UBr₆ octahedron]", "I": "2 Br at 2.54 and 3.04 Å (171° apart) and 1 Rb at 3.74 Å", "Br1 and Br2": "1 U at 2.66 to 2.67 Å and 1 Rb at 3.56 to 3.62 Å", "Br3": "1 U at 2.74 Å, 1 I at 3.04 Å and 1 Rb at 3.74 Å", "Br4": "1 I at 2.54 Å and 2 Rb at 3.83 and 4.28 Å"}, "lowest_mixture_of_other_formulas": [{"formula": "RbUBr6", "space_group": "C2/c", "share_of_atoms": 0.667, "formation_energy_eV_per_atom": -1.621, "structure_is_by_analogy": true}, {"formula": "IBr", "space_group": "Cmcm", "share_of_atoms": 0.333, "formation_energy_eV_per_atom": -0.07, "structure_is_from": "the Materials Project"}], "energy_above_that_mixture_meV_per_atom": 36}, "notes_on_the_results": {"notes": ["The crystal's relaxation moved far from the starting structure.", "The crystal's strongest bonds, judged by their lengths, formed layers before its relaxation, and now form a three-dimensional network. A bond that joins them, Rb–Br, has shortened from 4.32 to 3.83 Å.", "The formation energy is relative to bcc Rb, α-U, solid I₂ and solid Br₂.", "The spins lie 7.5 Å or more apart and hardly couple, so they would be paramagnetic at all but the lowest temperatures.", "Its gap is called direct or indirect in the zone of the magnetic cell, which is twice as large as the crystal's primitive cell and folds its bands. r²SCAN puts the filled 5f levels of uranium too high and the empty ones too low, so the real gap may be much wider than r²SCAN's, as it was by 1.5 to 2 eV in our tests of three dioxides."]}, "run_times": {"relaxation_and_ground_state": ["The learned potential PET-OMat, first guess at the structure, which DFT may not use (12 atoms): 16 s on 4 vCPUs (AMD EPYC).", "r²SCAN+rVV10 single point, 18 runs (spin-polarised): from 5 s (24 atoms, 12 k-points, light settings) to 35 s (24 atoms, 24 k-points, light settings) on 16 vCPUs, summing to 4.4 min.", "r²SCAN+rVV10 single point (12 atoms, 3×3×3 k-mesh, light settings): 21 s on 4 vCPUs (Intel Xeon).", "r²SCAN+rVV10 relaxation, unconverged (12 atoms, 24 k-points, spin-polarised, 30 steps): 7.2 min on 16 vCPUs (AMD EPYC).", "r²SCAN+rVV10 relaxation, 5 runs (spin-polarised): from 27 s (12 atoms, 3×3×3 k-mesh, 2 steps) to 3.4 min (12 atoms, 30 k-points, 19 steps) on 16 vCPUs, summing to 9.6 min.", "r²SCAN+rVV10 single point with band energies, 5 runs (24 atoms, spin-polarised): from 32 s (60 k-points, bands at 37 k-points) to 1.8 min (60 k-points, bands at 36 k-points) on 16 vCPUs, summing to 5.7 min.", "r²SCAN+rVV10+SOC single point with band energies, 2 runs (24 atoms, 8 k-points): 29 s (bands at 14 k-points) and 92 s (with a search for the band edges over many further k-points) on 16 vCPUs.", "Together these used 7.8 vCPU-hours."]}}